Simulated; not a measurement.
{"formula": "Ba2AgAu", "space_group": "P2_1/m", "property": "plasma frequency and Fermi velocity", "method": {"name": "r²SCAN", "program": "The DFT code and BoltzTraP2 26.3.1", "known_error": "In our tests on 28 metals, its plasma frequencies missed the measured ones by 13% in the median and were mostly too high, most of all in the magnets Fe and FeSn, at 1.7 and 2.6 times the measured."}, "notes": ["BoltzTraP2 interpolated the bands from 550 irreducible k-points. The sums over the Fermi surface are at 300 K, without spin–orbit coupling. The plasma frequency is Drude's, unscreened. All electrons are taken to have one mean free path λ, which isn't calculated. Correlations that make electrons heavier are left out."], "values": {"plasma_frequency_eV": 2.63, "rms_fermi_velocity_1e5_m_per_s": 3.91, "resistivity_times_mean_free_path_1e-16_ohm_m2": 29.5, "lowest_plasma_frequency_eV": 2.33, "highest_plasma_frequency_eV": 2.97, "resistivity_times_mean_free_path_along_best_axis_1e-16_ohm_m2": 24.1, "resistivity_times_mean_free_path_along_worst_axis_1e-16_ohm_m2": 36.9}, "structure": {"cell": {"a": 6.519, "b": 4.99, "c": 8.557, "beta": 90.43}, "sites": [["Ba", "2e", 0.1295, 0.25, 0.1927], ["Ba", "2e", 0.358, 0.25, 0.6746], ["Ag", "2e", 0.6116, 0.25, 0.0318], ["Au", "2e", 0.8581, 0.25, 0.54]], "relaxed_in": "r²SCAN", "starting_structure": "a calculated one from the Open Quantum Materials Database"}, "ground_state": {"method": "r²SCAN", "program": "dft", "energy_above_hull_meV_per_atom": 0, "magnetic_order": "none"}, "notes_on_the_results": {"notes": ["The plasma frequency is 2.97 eV along b, 2.55 at 22° from [10−1] and 2.33 at 7° from [101], with a root mean square of 2.63. On their own k-mesh, these sums have 0.60 states per eV and atom at the Fermi level.", "The resistivity times λ is 24.1 × 10⁻¹⁶ Ω m² along b, 30.2 at 25° from [10−1] and 36.9 at 10° from [101], with a harmonic mean of 29.5."]}, "run_times": {"this_property": ["r²SCAN single point with band energies, 5 runs (8 atoms, 168 k-points): from 10 s (bands at 210 k-points) to 23 s (bands at 550 k-points) on 16 vCPUs (AMD EPYC), summing to 81 s.", "BoltzTraP2, band interpolation and Boltzmann transport, 3 runs (8 atoms, 4 bands): from 2 s (210 irreducible k-points) to 3 s (550 irreducible k-points) on 4 vCPUs (AMD EPYC), summing to 8 s.", "Together these used 22 vCPU-minutes."]}}